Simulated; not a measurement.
{"material": "Ta₂AlC on InGaP₂(110)", "family": "metallic compounds on III–V and II–VI semiconductors", "design": {"semiconductor": "InGaP2", "face": "(110)", "contact": "Ta2AlC"}, "name": "Ta₂AlC on InGaP₂(110)", "semiconductor": "InGaP2", "semiconductor_face": "(110)", "contact": "Ta2AlC", "contact_structure": "MAX phase", "contact_space_group": "P6_3/mmc", "spin": "none, so any magnetic order is left out", "terminating_element": null, "segregated_element": null, "method": "Periodic cells of alternating semiconductor and contact, each with two interfaces and its own orientation of the contact, which takes the strain. The learned potential PET-MAD chose each cell's endings and arrangement. Our DFT code then relaxed all but the semiconductor's middle in r²SCAN (PAW, 480 eV). A barrier joins r²SCAN's Fermi level to the bulk's HSE06 band edges through the electrostatic potential in that middle, with spin–orbit coupling in the valence edge. It and the interface energy are means of the cell's two interfaces. The interface energy is against the bulk semiconductor and the strained contact, whose strain energy is the learned potential's, at the chemical potentials given, which are in the middle of any range that is left free, and against the pure element for any added atoms. That with no reservoir has each cell at the potentials that favour it least, of those that the two crystals allow with the difference between the two mixed elements held as given. A relaxation has settled once its forces are under 0.12 eV/Å and the next step promises under 0.03 eV, or once they are under 0.35 eV/Å and two steps have gained under 0.03 eV.", "check_against_measurements": {"summary": "This method failed its comparison with measurements on such contacts. Against 47 published barriers of cleanly laid contacts on III–V crystals, nearly all pure metals and two on an antimony-covered face, it was 0.30 eV off (root mean square), and 0.19 eV too low on average. The difference between two contacts on one crystal was 0.22 eV off, which is worse than the 0.17 eV of predicting none, though the difference between two semiconductors under one metal did beat that. These compounds, the ordered alloys and interface energies are unchecked. So these values are this method's, and aren't known to be a real contact's.", "properties": {}}, "notes": ["with one cell, the barrier is that of the arrangement found, and another search could give a different one", "every interface is clean and at 0 K; the search lets the outer 3 to 4 Å of each crystal mix, which for a reactive metal can take up most or all of the contact, as that may be only 11 Å thick", "the search is short and can miss the lowest arrangement, and the barriers have no image lowering or band bending", "the k-mesh is shifted to leave out the zone's centre, so states at a band's very edge aren't sampled; a negative barrier means that the Fermi level lies in the band, and its size is rough", "VASP supplied the band edges' small steps from the k-mesh to the true extrema, and the spin–orbit shift", "the two mixed elements' chemical potentials differ as the energies of formation of InP and GaP do, or as nearly as the contact allows", "InGaP₂ is an ordered crystal, which stands for the alloy with equal parts"], "caution": "Some of these results are doubtful; see the notes after them.", "electron_barrier_eV": 0.56, "hole_barrier_eV": 1.17, "hse06_band_gap_eV": 1.73, "interface_energy_J_per_m2": 0.53, "interface_energy_with_no_reservoir_J_per_m2": 1.52, "values_are": "means over the cells", "cells_without_a_result": 0, "barrier_standard_error_eV": 0.22, "barrier_standard_error_is": "from the difference between a cell's two interfaces", "chemical_potentials_against_the_elements_eV": {"In": -0.35, "Ga": -0.64, "P": -0.35, "Ta": -0.41, "Al": -0.83, "C": -0.83}, "cells": [{"contact_face": "(0001)", "contact_strains_percent": [4.3, -2.7], "area_angstrom2": 91.5, "formula": "C44Al33Ga27In25P56Ta89", "electron_barrier_eV": 0.56, "hole_barrier_eV": 1.17, "interface_energy_J_per_m2": 0.53, "rough_electron_barriers_at_the_semiconductors_upper_and_lower_faces_from_the_field_in_its_middle_eV": [0.78, 0.34], "depth_of_the_deepest_atom_whose_bonding_differs_from_the_bulks_angstrom": 3.7, "k_mesh": [4, 2, 1], "largest_force_eV_per_angstrom": 0.068, "relaxation_settled": true, "thickest_mixed_layer_angstrom": 0.5, "contact_atoms": 166, "contact_atoms_over_3.6_angstrom_from_the_semiconductors": 127, "structure_from_the_learned_potential": {"lattice_angstrom": [[8.004, 0.0, 0.0], [0.0, 11.427, 0.0], [-1.436, -4.126, 52.257]], "species": ["Ta", "Ta", "Ta", "Ta", "Ta", "Ta", "Ta", "Ta", "Ta", "Ta", "Ta", "C", "C", "C", "C", "C", "C", "C", "C", "C", "C", "C", "Ta", "Ta", "Ta", "Ta", "Ta", "Ta", "Ta", "Ta", "Ta", "Ta", "Ta", "P", "P", "P", "P", "P", "Ga", "Ga", "Ga", "Ga", "In", "In", "In", "In", "P", "P", "P", "P", "P", "P", "Ga", "Ga", "P", "P", "Ga", "Ga", "In", "In", "In", "In", "P", "P", "P", "P", "Ga", "P", "Ga", "P", "Ga", "P", "Ga", "P", "P", "In", "P", "In", "P", "In", "P", "In", "Ga", "P", "Ga", "P", "Ga", "P", "Ga", "P", "P", "In", "P", "In", "P", "In", "P", "In", "Ga", "P", "Ga", "P", "Ga", "P", "Ga", "P", "P", "In", "P", "In", "P", "In", "P", "In", "Ga", "P", "Ga", "P", "Ga", "P", "Ga", "P", "P", "P", "P", "In", "In", "P", "In", "In", "In", "Ga", "Ga", "Ta", "P", "Ga", "P", "P", "P", "P", "P", "P", "Ta", "Ta", "Ta", "Ta", "Ta", "Ta", "Ta", "Ta", "Ta", "Ta", "Ta", "C", "C", "C", "C", "C", "C", "C", "C", "C", "C", "C", "Ta", "Ta", "Ta", "Ta", "Ta", "Ta", "Ta", "Ta", "Ta", "Ta", "Ta", "Al", "Al", "Al", "Al", "Al", "Al", "Al", "Al", "Al", "Al", "Al", "Ta", "Ta", "Ta", "Ta", "Ta", "Ta", "Ta", "Ta", "Ta", "Ta", "Ta", "C", "C", "C", "C", "C", "C", "C", "C", "C", "C", "C", "Ta", "Ta", "Ta", "Ta", "Ta", "Ta", "Ta", "Ta", "Ta", "Ta", "Ta", "Al", "Al", "Al", "Al", "Al", "Al", "Al", "Al", "Al", "Al", "Al", "Ta", "Ta", "Ta", "Ta", "Ta", "Ta", "Ta", "Ta", "Ta", "Ta", "Ta", "C", "C", "C", "C", "C", "C", "C", "C", "C", "C", "C", "Ta", "Ta", "Ta", "Ta", "Ta", "Ta", "Ta", "Ta", "Ta", "Ta", "Ta", "Al", "Al", "Al", "Al", "Al", "Al", "Al", "Al", "Al", "Al", "Al"], "cartesian_positions_angstrom": [[6.38, 9.882, -18.845], [4.155, 0.587, -18.832], [1.288, 10.945, -18.816], [7.118, 1.634, -18.811], [0.561, 7.824, -18.784], [1.989, 2.653, -18.786], [3.468, 8.841, -18.786], [5.648, 6.765, -18.764], [4.91, 3.692, -18.756], [2.743, 5.762, -18.751], [7.821, 4.72, -18.738], [5.903, 11.649, -17.687], [2.989, 10.589, -17.601], [0.106, 9.558, -17.592], [2.283, 7.52, -17.542], [6.632, 3.34, -17.541], [5.194, 8.512, -17.536], [0.818, 1.273, -17.535], [3.701, 2.273, -17.522], [4.461, 5.44, -17.497], [1.549, 4.373, -17.484], [7.362, 6.457, -17.472], [7.569, 11.276, -16.427], [4.734, 10.317, -16.429], [6.886, 8.204, -16.314], [5.478, 1.898, -16.313], [3.257, 4.001, -16.295], [2.5, 0.875, -16.291], [1.105, 6.145, -16.282], [1.807, 9.236, -16.216], [0.337, 3.001, -16.21], [3.98, 7.172, -16.192], [6.149, 5.048, -16.174], [2.215, 2.545, -14.514], [5.942, 11.538, -14.48], [6.521, 3.13, -14.464], [2.113, 7.461, -14.368], [5.876, 7.062, -14.325], [0.234, 10.384, -14.142], [3.589, 10.609, -14.123], [3.916, 5.394, -14.072], [7.977, 5.265, -14.052], [5.935, 8.404, -12.073], [2.045, 2.975, -12.027], [6.048, 3.02, -11.985], [1.984, 8.297, -11.936], [3.906, 9.938, -11.933], [0.01, 9.87, -11.923], [4.02, 4.554, -11.885], [0.068, 4.529, -11.82], [5.989, 1.277, -10.153], [1.991, 1.292, -10.136], [7.998, 11.401, -10.06], [3.977, 11.406, -10.042], [6.022, 7.021, -9.956], [2.041, 6.967, -9.851], [4.047, 5.726, -9.847], [0.026, 5.755, -9.838], [6.01, 2.78, -8.047], [1.998, 2.806, -8.038], [6.01, 8.605, -7.983], [2.011, 8.631, -7.957], [8.004, 10.158, -8.025], [4.016, 10.16, -8.018], [4.018, 4.334, -7.965], [7.995, 4.346, -7.966], [8.004, 0.0, -6.003], [6.003, 7.021, -6.003], [8.004, 5.714, -6.003], [6.003, 1.308, -6.003], [4.002, 0.0, -6.003], [2.001, 7.021, -6.003], [4.002, 5.714, -6.003], [2.001, 1.308, -6.003], [8.004, 10.119, -4.002], [6.003, 8.57, -4.002], [8.004, 4.406, -4.002], [6.003, 2.857, -4.002], [4.002, 10.119, -4.002], [2.001, 8.57, -4.002], [4.002, 4.406, -4.002], [2.001, 2.857, -4.002], [8.004, 0.0, -2.001], [6.003, 7.021, -2.001], [8.004, 5.714, -2.001], [6.003, 1.308, -2.001], [4.002, 0.0, -2.001], [2.001, 7.021, -2.001], [4.002, 5.714, -2.001], [2.001, 1.308, -2.001], [8.004, 10.119, 0.0], [6.003, 8.57, 0.0], [8.004, 4.406, 0.0], [6.003, 2.857, 0.0], [4.002, 10.119, 0.0], [2.001, 8.57, 0.0], [4.002, 4.406, 0.0], [2.001, 2.857, 0.0], [8.004, 0.0, 2.001], [6.003, 7.021, 2.001], [8.004, 5.714, 2.001], [6.003, 1.308, 2.001], [4.002, 0.0, 2.001], [2.001, 7.021, 2.001], [4.002, 5.714, 2.001], [2.001, 1.308, 2.001], [8.004, 10.119, 4.002], [6.003, 8.57, 4.002], [8.004, 4.406, 4.002], [6.003, 2.857, 4.002], [4.002, 10.119, 4.002], [2.001, 8.57, 4.002], [4.002, 4.406, 4.002], [2.001, 2.857, 4.002], [8.004, 0.0, 6.003], [6.003, 7.021, 6.003], [8.004, 5.714, 6.003], [6.003, 1.308, 6.003], [4.002, 0.0, 6.003], [2.001, 7.021, 6.003], [4.002, 5.714, 6.003], [2.001, 1.308, 6.003], [7.994, 4.124, 7.648], [4.084, 10.266, 7.936], [0.076, 10.122, 8.036], [2.149, 8.615, 8.03], [6.009, 8.606, 8.004], [3.932, 4.248, 8.081], [5.929, 2.669, 8.187], [2.003, 2.573, 8.224], [4.12, 7.226, 9.941], [0.151, 5.166, 9.632], [0.029, 11.087, 10.251], [4.418, 10.86, 10.34], [6.202, 1.286, 10.428], [3.791, 4.373, 10.459], [3.005, 1.362, 10.705], [1.52, 6.597, 10.79], [2.329, 9.504, 10.746], [0.875, 3.204, 10.784], [6.196, 5.504, 10.793], [6.037, 8.972, 10.837], [1.836, 11.313, 12.5], [0.318, 5.068, 12.544], [7.643, 1.974, 12.551], [2.576, 2.991, 12.568], [1.137, 8.232, 12.602], [3.224, 6.104, 12.633], [4.026, 9.213, 12.629], [4.754, 0.974, 12.653], [6.904, 10.322, 12.702], [6.168, 7.2, 12.642], [5.452, 4.075, 12.694], [0.131, 11.7, 13.869], [7.395, 8.58, 13.878], [0.834, 3.365, 13.878], [1.552, 6.48, 13.897], [4.476, 7.485, 13.906], [5.964, 2.339, 13.895], [3.017, 1.27, 13.892], [2.305, 9.623, 13.899], [5.207, 10.648, 13.927], [3.746, 4.406, 13.919], [6.653, 5.427, 13.923], [1.304, 1.627, 15.107], [7.845, 6.833, 15.122], [2.761, 7.871, 15.119], [2.012, 4.736, 15.122], [0.59, 9.964, 15.132], [3.483, 10.983, 15.13], [4.211, 2.658, 15.138], [7.134, 3.694, 15.147], [6.421, 0.617, 15.153], [4.942, 5.789, 15.16], [5.673, 8.908, 15.157], [3.19, 6.118, 17.356], [0.298, 5.086, 17.355], [5.386, 4.027, 17.359], [3.923, 9.232, 17.359], [1.027, 8.198, 17.352], [6.123, 7.155, 17.363], [4.656, 0.922, 17.36], [1.755, 11.324, 17.357], [6.854, 10.277, 17.358], [2.472, 2.995, 17.353], [7.591, 1.965, 17.363], [4.934, 5.785, 19.579], [2.025, 4.746, 19.583], [7.119, 3.708, 19.582], [5.664, 8.902, 19.58], [2.752, 7.863, 19.585], [7.847, 6.824, 19.583], [6.392, 0.591, 19.581], [3.481, 10.979, 19.583], [0.571, 9.94, 19.581], [4.208, 2.668, 19.583], [1.299, 1.63, 19.587], [4.472, 7.52, 20.824], [1.561, 6.48, 20.825], [6.654, 5.443, 20.823], [5.2, 10.636, 20.824], [2.288, 9.598, 20.826], [7.382, 8.559, 20.823], [5.927, 2.326, 20.824], [3.017, 1.286, 20.826], [0.105, 11.674, 20.825], [3.744, 4.404, 20.824], [0.833, 3.365, 20.826], [3.275, 6.137, 22.07], [0.363, 5.099, 22.07], [5.458, 4.06, 22.07], [4.003, 9.253, 22.07], [1.091, 8.215, 22.07], [6.185, 7.176, 22.069], [4.731, 0.943, 22.07], [1.819, 11.331, 22.071], [6.913, 10.292, 22.07], [2.547, 3.021, 22.071], [7.64, 1.982, 22.07], [5.003, 5.801, 24.299], [2.093, 4.763, 24.299], [7.186, 3.724, 24.299], [5.73, 8.915, 24.299], [2.82, 7.877, 24.3], [7.913, 6.839, 24.3], [6.458, 0.604, 24.298], [3.548, 10.992, 24.298], [0.636, 9.953, 24.299], [4.276, 2.685, 24.298], [1.365, 1.645, 24.298], [3.275, 6.14, 26.528], [0.364, 5.102, 26.527], [5.458, 4.063, 26.525], [4.002, 9.255, 26.526], [1.091, 8.217, 26.528], [6.184, 7.178, 26.528], [4.729, 0.945, 26.522], [1.818, 11.333, 26.523], [6.912, 10.294, 26.524], [2.547, 3.024, 26.524], [7.64, 1.985, 26.522], [4.471, 7.52, 27.772], [1.561, 6.481, 27.771], [6.653, 5.441, 27.769], [5.196, 10.637, 27.765], [2.286, 9.598, 27.768], [7.38, 8.559, 27.77], [5.925, 2.327, 27.763], [3.013, 1.288, 27.762], [0.103, 11.677, 27.763], [3.743, 4.402, 27.768], [0.832, 3.364, 27.764], [4.939, 5.783, 29.018], [2.028, 4.743, 29.013], [7.122, 3.704, 29.013], [5.665, 8.909, 29.014], [2.755, 7.868, 29.017], [7.848, 6.825, 29.015], [6.392, 0.597, 29.006], [3.48, 10.986, 29.01], [0.572, 9.949, 29.011], [4.21, 2.666, 29.011], [1.299, 1.632, 29.01], [3.189, 6.103, 31.235], [0.301, 5.058, 31.244], [5.389, 3.998, 31.241], [3.93, 9.276, 31.243], [1.0, 8.217, 31.231], [6.12, 7.162, 31.232], [4.66, 0.915, 31.256], [1.753, 11.328, 31.253], [6.844, 10.313, 31.242], [2.482, 2.977, 31.251], [7.573, 1.949, 31.255]]}, "structure_relaxed_in_r2scan": {"lattice_angstrom": [[8.004, 0.0, 0.0], [0.0, 11.427, 0.0], [-1.378, -4.11, 52.222]], "species": ["Ta", "Ta", "Ta", "Ta", "Ta", "Ta", "Ta", "Ta", "Ta", "Ta", "Ta", "C", "C", "C", "C", "C", "C", "C", "C", "C", "C", "C", "Ta", "Ta", "Ta", "Ta", "Ta", "Ta", "Ta", "Ta", "Ta", "Ta", "Ta", "P", "P", "P", "P", "P", "Ga", "Ga", "Ga", "Ga", "In", "In", "In", "In", "P", "P", "P", "P", "P", "P", "Ga", "Ga", "P", "P", "Ga", "Ga", "In", "In", "In", "In", "P", "P", "P", "P", "Ga", "P", "Ga", "P", "Ga", "P", "Ga", "P", "P", "In", "P", "In", "P", "In", "P", "In", "Ga", "P", "Ga", "P", "Ga", "P", "Ga", "P", "P", "In", "P", "In", "P", "In", "P", "In", "Ga", "P", "Ga", "P", "Ga", "P", "Ga", "P", "P", "In", "P", "In", "P", "In", "P", "In", "Ga", "P", "Ga", "P", "Ga", "P", "Ga", "P", "P", "P", "P", "In", "In", "P", "In", "In", "In", "Ga", "Ga", "Ta", "P", "Ga", "P", "P", "P", "P", "P", "P", "Ta", "Ta", "Ta", "Ta", "Ta", "Ta", "Ta", "Ta", "Ta", "Ta", "Ta", "C", "C", "C", "C", "C", "C", "C", "C", "C", "C", "C", "Ta", "Ta", "Ta", "Ta", "Ta", "Ta", "Ta", "Ta", "Ta", "Ta", "Ta", "Al", "Al", "Al", "Al", "Al", "Al", "Al", "Al", "Al", "Al", "Al", "Ta", "Ta", "Ta", "Ta", "Ta", "Ta", "Ta", "Ta", "Ta", "Ta", "Ta", "C", "C", "C", "C", "C", "C", "C", "C", "C", "C", "C", "Ta", "Ta", "Ta", "Ta", "Ta", "Ta", "Ta", "Ta", "Ta", "Ta", "Ta", "Al", "Al", "Al", "Al", "Al", "Al", "Al", "Al", "Al", "Al", "Al", "Ta", "Ta", "Ta", "Ta", "Ta", "Ta", "Ta", "Ta", "Ta", "Ta", "Ta", "C", "C", "C", "C", "C", "C", "C", "C", "C", "C", "C", "Ta", "Ta", "Ta", "Ta", "Ta", "Ta", "Ta", "Ta", "Ta", "Ta", "Ta", "Al", "Al", "Al", "Al", "Al", "Al", "Al", "Al", "Al", "Al", "Al"], "cartesian_positions_angstrom": [[6.346, 9.871, -18.878], [4.127, 0.545, -18.85], [1.262, 10.925, -18.832], [7.082, 1.613, -18.832], [0.523, 7.805, -18.809], [1.965, 2.62, -18.799], [3.432, 8.822, -18.796], [5.606, 6.751, -18.792], [4.869, 3.672, -18.776], [2.702, 5.729, -18.774], [7.794, 4.704, -18.75], [5.864, 11.622, -17.684], [2.96, 10.578, -17.574], [0.078, 9.552, -17.615], [2.258, 7.496, -17.566], [6.592, 3.325, -17.555], [5.147, 8.49, -17.567], [0.775, 1.248, -17.553], [3.677, 2.257, -17.545], [4.427, 5.417, -17.506], [1.506, 4.35, -17.505], [7.321, 6.434, -17.508], [7.532, 11.248, -16.436], [4.713, 10.287, -16.398], [6.861, 8.202, -16.383], [5.452, 1.88, -16.327], [3.215, 3.98, -16.317], [2.48, 0.879, -16.314], [1.056, 6.143, -16.318], [1.776, 9.192, -16.227], [0.31, 2.963, -16.258], [3.95, 7.146, -16.218], [6.109, 5.056, -16.19], [2.2, 2.504, -14.493], [5.904, 11.528, -14.474], [6.445, 3.128, -14.479], [2.07, 7.453, -14.377], [5.833, 7.172, -14.393], [0.259, 10.316, -14.158], [3.449, 10.816, -14.136], [3.913, 5.371, -14.094], [8.034, 5.052, -14.14], [5.88, 8.438, -12.123], [2.07, 2.957, -11.998], [6.068, 3.009, -11.984], [1.986, 8.287, -11.952], [3.856, 9.987, -11.97], [-0.005, 9.841, -11.917], [4.042, 4.538, -11.891], [0.093, 4.517, -11.845], [5.982, 1.265, -10.147], [1.982, 1.282, -10.106], [7.987, 11.384, -10.078], [3.963, 11.388, -10.054], [6.003, 7.042, -9.986], [2.042, 6.97, -9.855], [4.045, 5.72, -9.862], [0.014, 5.773, -9.878], [6.008, 2.778, -8.061], [1.986, 2.817, -8.044], [6.008, 8.598, -7.999], [2.01, 8.63, -7.967], [8.001, 10.154, -8.02], [4.016, 10.155, -8.009], [4.015, 4.335, -7.96], [7.984, 4.364, -7.978], [8.004, 0.0, -6.003], [6.003, 7.021, -6.003], [8.004, 5.714, -6.003], [6.003, 1.308, -6.003], [4.002, 0.0, -6.003], [2.001, 7.021, -6.003], [4.002, 5.714, -6.003], [2.001, 1.308, -6.003], [8.004, 10.119, -4.002], [6.003, 8.57, -4.002], [8.004, 4.406, -4.002], [6.003, 2.857, -4.002], [4.002, 10.119, -4.002], [2.001, 8.57, -4.002], [4.002, 4.406, -4.002], [2.001, 2.857, -4.002], [8.004, 0.0, -2.001], [6.003, 7.021, -2.001], [8.004, 5.714, -2.001], [6.003, 1.308, -2.001], [4.002, 0.0, -2.001], [2.001, 7.021, -2.001], [4.002, 5.714, -2.001], [2.001, 1.308, -2.001], [8.004, 10.119, 0.0], [6.003, 8.57, 0.0], [8.004, 4.406, 0.0], [6.003, 2.857, 0.0], [4.002, 10.119, 0.0], [2.001, 8.57, 0.0], [4.002, 4.406, 0.0], [2.001, 2.857, 0.0], [8.004, 0.0, 2.001], [6.003, 7.021, 2.001], [8.004, 5.714, 2.001], [6.003, 1.308, 2.001], [4.002, 0.0, 2.001], [2.001, 7.021, 2.001], [4.002, 5.714, 2.001], [2.001, 1.308, 2.001], [8.004, 10.119, 4.002], [6.003, 8.57, 4.002], [8.004, 4.406, 4.002], [6.003, 2.857, 4.002], [4.002, 10.119, 4.002], [2.001, 8.57, 4.002], [4.002, 4.406, 4.002], [2.001, 2.857, 4.002], [8.004, 0.0, 6.003], [6.003, 7.021, 6.003], [8.004, 5.714, 6.003], [6.003, 1.308, 6.003], [4.002, 0.0, 6.003], [2.001, 7.021, 6.003], [4.002, 5.714, 6.003], [2.001, 1.308, 6.003], [7.98, 4.156, 7.682], [4.144, 10.256, 7.912], [0.131, 10.144, 8.06], [2.19, 8.638, 8.025], [6.071, 8.592, 8.079], [3.851, 4.194, 8.095], [5.924, 2.676, 8.174], [1.898, 2.505, 8.276], [3.964, 6.849, 9.528], [0.068, 5.187, 9.686], [0.056, 11.151, 10.262], [4.439, 10.834, 10.317], [6.21, 1.268, 10.402], [3.978, 4.156, 10.5], [2.922, 1.282, 10.648], [1.52, 6.604, 10.789], [2.365, 9.464, 10.765], [0.826, 3.22, 10.806], [6.078, 5.594, 10.794], [5.998, 8.887, 10.865], [1.832, 11.288, 12.491], [0.35, 5.052, 12.563], [7.622, 1.94, 12.578], [2.574, 2.983, 12.566], [1.16, 8.215, 12.632], [3.235, 6.078, 12.645], [4.054, 9.209, 12.668], [4.787, 0.961, 12.649], [6.917, 10.285, 12.716], [6.198, 7.186, 12.722], [5.475, 4.103, 12.754], [0.139, 11.673, 13.868], [7.418, 8.567, 13.912], [0.846, 3.342, 13.864], [1.584, 6.471, 13.903], [4.481, 7.474, 13.91], [5.963, 2.338, 13.898], [3.041, 1.263, 13.868], [2.326, 9.597, 13.902], [5.228, 10.649, 13.925], [3.751, 4.396, 13.913], [6.691, 5.415, 13.953], [1.326, 1.606, 15.093], [7.868, 6.814, 15.152], [2.778, 7.848, 15.14], [2.034, 4.727, 15.119], [0.614, 9.948, 15.141], [3.494, 10.975, 15.113], [4.217, 2.654, 15.134], [7.162, 3.668, 15.154], [6.43, 0.592, 15.149], [4.953, 5.779, 15.176], [5.697, 8.907, 15.172], [3.176, 6.107, 17.357], [0.302, 5.082, 17.356], [5.382, 4.021, 17.357], [3.912, 9.24, 17.358], [1.018, 8.2, 17.354], [6.121, 7.159, 17.365], [4.652, 0.914, 17.352], [1.751, 11.332, 17.349], [6.854, 10.285, 17.357], [2.458, 2.994, 17.346], [7.592, 1.951, 17.353], [4.96, 5.775, 19.569], [2.05, 4.735, 19.577], [7.145, 3.696, 19.573], [5.688, 8.895, 19.568], [2.776, 7.853, 19.574], [7.873, 6.814, 19.573], [6.415, 0.585, 19.572], [3.505, 10.972, 19.576], [0.599, 9.935, 19.573], [4.232, 2.659, 19.576], [1.324, 1.619, 19.582], [4.495, 7.514, 20.813], [1.584, 6.474, 20.818], [6.677, 5.434, 20.813], [5.222, 10.63, 20.816], [2.312, 9.59, 20.818], [7.405, 8.553, 20.812], [5.949, 2.32, 20.818], [3.039, 1.28, 20.823], [0.127, 11.669, 20.818], [3.767, 4.397, 20.818], [0.856, 3.357, 20.82], [3.301, 6.134, 22.06], [0.388, 5.096, 22.061], [5.483, 4.058, 22.06], [4.029, 9.249, 22.06], [1.116, 8.21, 22.06], [6.21, 7.173, 22.056], [4.756, 0.94, 22.062], [1.843, 11.325, 22.063], [6.937, 10.288, 22.059], [2.572, 3.019, 22.064], [7.664, 1.978, 22.063], [5.06, 5.797, 24.277], [2.15, 4.761, 24.278], [7.242, 3.72, 24.277], [5.786, 8.904, 24.277], [2.874, 7.868, 24.278], [7.967, 6.833, 24.278], [6.515, 0.593, 24.275], [3.606, 10.982, 24.276], [0.691, 9.942, 24.276], [4.336, 2.678, 24.276], [1.423, 1.638, 24.275], [3.3, 6.136, 26.497], [0.388, 5.096, 26.494], [5.481, 4.059, 26.494], [4.028, 9.249, 26.494], [1.116, 8.211, 26.496], [6.21, 7.172, 26.497], [4.752, 0.938, 26.488], [1.842, 11.326, 26.488], [6.936, 10.288, 26.491], [2.572, 3.019, 26.489], [7.664, 1.98, 26.487], [4.495, 7.514, 27.744], [1.585, 6.476, 27.742], [6.677, 5.434, 27.741], [5.22, 10.632, 27.734], [2.31, 9.593, 27.738], [7.404, 8.555, 27.741], [5.947, 2.32, 27.732], [3.036, 1.281, 27.73], [0.125, 11.67, 27.729], [3.767, 4.397, 27.74], [0.854, 3.356, 27.731], [4.963, 5.772, 28.987], [2.046, 4.733, 28.977], [7.143, 3.693, 28.983], [5.686, 8.9, 28.986], [2.779, 7.86, 28.986], [7.872, 6.816, 28.981], [6.414, 0.586, 28.974], [3.505, 10.978, 28.977], [0.593, 9.939, 28.978], [4.23, 2.655, 28.976], [1.318, 1.619, 28.973], [3.182, 6.1, 31.187], [0.282, 5.069, 31.195], [5.385, 4.0, 31.192], [3.925, 9.268, 31.202], [1.002, 8.22, 31.188], [6.116, 7.174, 31.185], [4.661, 0.921, 31.211], [1.752, 11.322, 31.206], [6.852, 10.312, 31.2], [2.466, 2.986, 31.199], [7.581, 1.946, 31.211]]}}], "notes_on_the_results": {"notes": ["in cell 1 the two interfaces together are rich in the semiconductor's anions, as the search could choose among a face's endings and add atoms; a real contact with fewer to draw on could have another barrier", "the search could add or remove atoms at the chemical potentials given, as if from a reservoir, and the interface energy includes what that gained; had the two crystals been their only source, with pure elements left over or the alloy's proportions shifted, the same cells would give 1.52 J/m², or less if those elements reacted in turn"]}, "run_times": ["structure search with the learned potential PET-MAD (274 atoms): 1,344 s on 16 vCPUs (AMD EPYC).", "r²SCAN relaxation in our DFT code (274 atoms): 564 s on 60 vCPUs (AMD EPYC).", "r²SCAN single point in our DFT code (274 atoms): 578 s on 60 vCPUs (AMD EPYC)."]}